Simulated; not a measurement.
{"formula": "Ba2Mg(BO3)2", "space_group": "R-3m", "property": "point defect", "of": {"defect": "Mg on Ba's site"}, "method": {"name": "r²SCAN supercell at one k-point, searched from several starting structures in PBEsol, relaxed in VASP, given its energies by single points in our DFT code, corrected for its size, and set against HSE06's band edges", "program": "VASP 6.6.1 for the supercells' structures, with our DFT code for their energies, our DFT code for the band edges and the permittivity, and pydefect 0.10.1 for the correction", "known_error": "This sort of defect wasn't checked systematically, but donors' levels deeper than 0.1 eV were 0.4 eV from measured ones on average, and anion vacancies' 0.6 eV, and localised holes were up to 0.8 eV too deep; formation energies were 0.5 eV off for Schottky and Frenkel pairs, nearly all in halides, and a like calculation of neutral oxygen vacancies was 0.8 eV off. All those tests but the oxygen vacancies' had VASP's energies for the supercells, and not our DFT code's. The cells weren't relaxed again in our DFT code, which would usually change the energies only slightly. A capture's relaxation and emission peak are more sensitive to that."}, "notes": ["Charges from +2 to −2 were calculated, in a supercell of 66 atoms whose images lie 9.9 Å apart. There, at one mean-value k-point, away from Γ, VASP relaxed 16 defect structures with PBEsol, and then, with r²SCAN, the best at each charge that the defect held. A relaxation stops, often at its first step in the second functional, once it is predicted to gain under 4 meV more in the first or 8 meV in the second, and that gain is counted. One that runs out of steps may have up to 50 meV left. The size correction (after Kumagai and Oba) uses a static permittivity of 10.7 to 12.5 by axis.", "An electron that might trap itself beside it wasn't sought. This Mg has its usual valence at a charge of 0, so at −2 the last electrons may be trapped on the host's atoms beside it. Only the nearest neighbours are listed, so longer bonds may be left out. HSE06 often makes so wide a gap too narrow, by a few tenths of an eV or, in the widest, by over 2 eV, so levels may lie further from one edge or both than is given, and one just inside the true gap may be missed. The edges' error also passes into the formation energies of charged states, and of those with a shallow or localised carrier.", "The remaining notes are on the crystal's structure and ground state.", "The gap in r²SCAN is typically 20 to 30% too narrow, by our tests."], "values": {"host_band_gap_eV": 6.61, "stable_charges": [1, 0, -1, -2], "transition_levels": [{"charges": "+1/0", "above_valence_band_eV": 0.92, "below_conduction_band_eV": 5.69, "kind": "hole localised at the defect"}, {"charges": "0/-1", "above_valence_band_eV": 4.78, "below_conduction_band_eV": 1.82}, {"charges": "-1/-2", "above_valence_band_eV": 5.59, "below_conduction_band_eV": 1.02}], "formation_energy_with_fermi_level_at_valence_band_top_eV": {"+1": 1.04, "0": 1.95, "-1": 6.74, "-2": 12.32}, "formation_energy_with_fermi_level_in_mid_gap_eV": 1.95, "growth_for_these_energies": {"favours_the_defect": "most", "chemical_potentials_from_elements_at_0_K_eV": {"Mg": -4.85, "Ba": -5.57}, "in_equilibrium_with": ["solid Mg₃(BO₃)₂ from the Materials Project"]}, "opposite_growth": {"chemical_potentials_from_elements_at_0_K_eV": {"Mg": -1.16, "Ba": -1.29}, "in_equilibrium_with": ["solid Ba₃(BO₃)₂ from our own calculations"], "adds_to_formation_energy_eV": 0.6}, "unpaired_electrons": {"+1": 1, "0": 0, "-1": 1, "-2": 0}, "capture_of_a_carrier": {"charge_before": -1, "captures": "hole", "zero_phonon_line_eV": 4.78, "relaxation_energy_eV": 1.34, "mean_phonon_energy_meV": 49, "huang_rhys_factor": 27.6, "classical_barrier_to_nonradiative_capture_eV": 2.21, "emission_peak_if_radiative_eV": 3.44, "emission_width_at_300_K_eV": 0.7}}, "structure": {"cell": {"a": 5.352, "c": 16.563}, "sites": [["Ba", "6c", 0, 0, 0.2238], ["Mg", "3a", 0, 0, 0], ["B", "6c", 0, 0, 0.4101], ["O", "18h", 0.1495, 0.8505, 0.5908]], "relaxed_in": "r²SCAN", "starting_structure": "a measured one from the Crystallography Open Database"}, "ground_state": {"method": "r²SCAN", "program": "our DFT code", "energy_above_hull_meV_per_atom": 0, "magnetic_order": "none"}, "notes_on_the_results": {"notes": ["Aligned by the mean electrostatic potential, HSE06's valence-band top lies 0.86 eV below r²SCAN's, and its conduction-band bottom 0.24 eV above r²SCAN's, whose gap is 5.50 eV with the supercell's settings. Unless it is said below, a deep level stays put while those edges move, so its depth changes by that edge's shift.", "The formation energies and levels are from single points in our DFT code with r²SCAN, at the same k-point, on the structures that VASP relaxed: the perfect cell's and the defect's at charges of 0, −1 and −2, and also as the trapped hole distorts it. The elements' energies are our DFT code's too, as the chemical potentials are. The structures, the spins, the orbitals that decide which states count and the relaxation that follows a capture are VASP's. So are r²SCAN's own gap and band edges above, and the energy by which the perfect crystal traps a carrier, which therefore compares only roughly with the energies here.", "At the level (+1/0) the hole is localised on a pair of O that were 2.40 Å apart. Its energy is taken from the orbital that it empties, in the distorted cell with that orbital filled, since r²SCAN would spread it out, and moves with the valence-band top from r²SCAN to HSE06.", "At a charge of 0, it has 5 O at 2.02 to 2.82 Å and 3 B at 2.52 to 2.87 Å, where Ba had 9 O at 2.74 to 2.98 Å and 4 B at 3.08 to 3.14 Å (of which 1 B is now 3.76 Å away and 5 O are now 3.25 to 4.27 Å away), and lies 1.0 Å off the site. At a charge of −1, with one unpaired electron and 36% of the atoms' spin on one Mg, it has 5 O at 2.07 to 2.73 Å and 3 B at 2.59 to 2.80 Å, where Ba had 9 O at 2.74 to 2.98 Å and 4 B at 3.08 to 3.14 Å (of which 1 B is now 3.81 Å away and 5 O are now 3.37 to 4.27 Å away), and lies 0.9 Å off the site. At a charge of −2, it has 4 O at 2.20 to 2.82 Å and 3 B at 2.79 to 2.89 Å, where Ba had 9 O at 2.74 to 2.98 Å and 4 B at 3.08 to 3.14 Å (of which 1 B is now 3.75 Å away and 5 O are now 3.34 to 4.04 Å away), and lies 0.7 Å off the site. At a charge of +1 the defect has the localised hole. It is shared by two O, which close from 2.40 to 2.25 Å and hold 55% and 28% of its orbital. Farther out, one Mg at 3.25 Å moves most, by 0.48 Å.", "At a charge of −1 the defect can capture a hole from the valence-band top, which frees 4.78 eV. The atoms then move, by 4.4 amu^½ Å in mass-weighted distance, and give 1.34 eV to phonons, so the emission peaks at 3.44 eV. Of that relaxation, 0.47 eV is the correction for the cell's size, mostly for the ions' polarisation beyond it. The motion and its forces are only those within the cell. By the forces that set off that motion, the phonons' mean energy is 49 meV, and so the Huang–Rhys factor is 28. That makes the band 0.60 eV wide at half its height in the cold, and 0.70 eV at 300 K. The two states' parabolas cross 2.2 eV up, which is the classical barrier to capture without light. Any error in HSE06's gap passes into these energies. Stiff modes rule the phonons' mean energy, so the Huang–Rhys factor is a lower bound. The hole is taken from its band's edge, though by this method it first traps itself in this crystal, by 0.44 eV, which would lower the zero-phonon line by as much. In our tests in GaN, this method's emission peaks were 0.15 to 0.9 eV too low.", "By this method a hole also traps itself in the perfect crystal, by 0.44 eV, so no more than the rest of its depth binds it to the defect.", "O₂ is taken as no richer than at 1000 K and 1 bar, and all else is at 0 K. With the Fermi level less than 0.45 eV below the conduction-band bottom its energy is below zero, so it would form until it had pushed the Fermi level back."]}, "run_times": {"this_property": ["Our DFT code, r²SCAN single point (11 atoms, 108 k-points): 3 s on 4 vCPUs (AMD EPYC 9R45).", "Our DFT code, HSE06 single point with band energies (11 atoms, 50 k-points, bands at 1 k-point): 16 s on 16 vCPUs (AMD EPYC).", "Our DFT code, r²SCAN single point with band energies (11 atoms, 196 k-points, bands at 4 k-points): 7 s on 4 vCPUs (AMD EPYC).", "Our DFT code, r²SCAN DFPT Γ-point phonons, permittivity and Born charges with their ground state (11 atoms, 108 k-points, further k-points of its own for the field's response): 48 s on 4 vCPUs (Intel Xeon 6975P-C).", "pydefect, finite-size charge corrections, 26 runs: 2 to 5 s each on 4 vCPUs, summing to 73 s.", "Our DFT code, r²SCAN single point, 5 runs (66 atoms, 1 k-point): from 15 s to 32 s (spin-polarised, charged cell) on 4 vCPUs, summing to 97 s.", "Our DFT code, r²SCAN single point with band energies (11 atoms, 196 k-points, bands at 16 k-points): 15 s on 4 vCPUs (Intel Xeon).", "Its runs, timed or not, include those on the perfect crystal, and any on an element, but not those behind its hull of competing phases."]}}